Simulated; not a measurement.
{"material": "amorphous Al₆₃Si₃₂B₅ oxynitride with 33% N", "nominal_atomic_percent": {"Al": 25.98, "B": 2.06, "N": 19.39, "O": 39.37, "Si": 13.2}, "how_its_cells_were_made": "The learned potential PET-MAD-S 1.6 cooled 6 melts of about 98 atoms (starting temperature 3900 to 4500 K) at 110 to 120 K/ps, with its pressure corrected to DFT's, to 45% of their starting temperature, and then to 300 K in a few ps. VASP, in r²SCAN+rVV10 without spin, then relaxed each glass's atoms and volume at 0 K. Springs kept the hot anions from pairing. So fast a quench leaves more disorder than a real glass has, and the composition may really crystallise or unmix.", "cell": "Number 3 of 6. One cell's values scatter about the glass's.", "atoms_in_the_cell": {"Al": 27, "B": 2, "N": 19, "O": 41, "Si": 13}, "structure": {"method": "A learned potential's quench, last relaxed in r²SCAN+rVV10 by our DFT code.", "cubic_cell_side_angstrom": 10.558, "positions_angstrom": {"Al": [[9.23, 4.28, 7.91], [4.68, 2.35, 1.62], [1.26, 5.04, 3.58], [6.59, 4.83, 6.22], [1.52, 6.87, 7.47], [0.5, 3.77, 0.27], [6.65, 7.45, 7.25], [6.93, 7.53, 4.65], [0.89, 2.15, 8.24], [3.38, 3.42, 9.68], [8.39, 2.52, 9.92], [8.36, 9.48, 5.74], [6.26, 0.42, 3.06], [0.44, 8.97, 6.39], [10.09, 0.62, 0.76], [8.91, 9.29, 8.91], [8.93, 9.19, 3.01], [9.42, 6.55, 5.22], [2.27, 6.2, 0.09], [3.5, 9.34, 7.54], [3.1, 0.56, 9.92], [9.22, 5.79, 2.14], [1.28, 10.16, 3.33], [1.06, 9.61, 9.27], [4.1, 2.06, 7.54], [3.64, 7.35, 3.32], [2.67, 2.34, 4.33]], "B": [[6.64, 8.8, 9.76], [1.13, 2.36, 2.22]], "N": [[1.25, 7.33, 1.17], [5.21, 7.88, 4.06], [8.5, 1.47, 0.86], [8.69, 8.11, 4.42], [10.11, 3.16, 9.2], [1.75, 8.71, 7.77], [10.43, 9.74, 1.95], [7.47, 3.69, 7.45], [1.61, 1.43, 3.16], [7.3, 4.05, 10.1], [2.45, 9.57, 0.04], [5.75, 0.93, 1.41], [4.91, 3.31, 8.71], [5.84, 5.71, 7.84], [3.73, 7.22, 1.42], [9.41, 9.38, 7.18], [7.58, 6.27, 5.85], [6.58, 8.93, 6.03], [9.92, 8.05, 9.97]], "O": [[5.27, 3.97, 1.37], [6.23, 6.24, 0.57], [0.76, 9.68, 4.87], [0.64, 2.02, 0.94], [4.7, 7.96, 7.78], [9.1, 5.89, 8.52], [3.91, 6.37, 9.67], [10.13, 5.66, 3.69], [0.3, 7.07, 6.19], [2.51, 2.87, 8.24], [7.55, 1.43, 8.76], [9.55, 2.7, 4.39], [4.02, 0.36, 8.35], [5.79, 1.68, 6.59], [5.45, 8.53, 10.31], [10.04, 10.45, 9.73], [10.01, 4.45, 6.32], [6.88, 1.92, 4.04], [7.44, 9.88, 2.24], [2.64, 9.02, 2.86], [0.48, 2.01, 6.55], [9.1, 7.54, 1.88], [7.31, 8.18, 8.74], [5.25, 0.15, 4.39], [7.43, 9.84, 10.2], [4.29, 2.41, 3.45], [2.58, 6.09, 3.76], [3.68, 2.11, 5.75], [3.46, 2.05, 0.3], [5.62, 3.87, 5.2], [1.58, 0.74, 8.98], [1.48, 3.69, 4.78], [2.19, 4.43, 0.01], [2.99, 5.97, 7.22], [8.28, 1.43, 6.25], [8.69, 0.08, 4.26], [7.77, 4.88, 2.15], [10.06, 5.36, 0.5], [3.7, 9.44, 5.84], [1.04, 3.79, 2.24], [1.09, 6.22, 9.12]], "Si": [[6.66, 4.69, 0.98], [2.53, 8.48, 1.29], [0.08, 3.18, 5.54], [8.39, 1.62, 4.65], [4.93, 7.1, 0.3], [4.29, 6.4, 8.01], [6.3, 4.21, 8.72], [10.08, 6.39, 9.66], [5.26, 2.3, 4.96], [5.12, 9.23, 5.14], [10.37, 8.21, 1.06], [7.24, 0.39, 0.89], [7.23, 1.99, 7.32]]}}, "density": {"method": "The volume that VASP's r²SCAN+rVV10 gave after the learned potential's quench.", "known_error": "It was 4% from the measured density (root mean square) in 45 oxide glasses and dense films.", "g_per_cm3": 2.87}, "thermal_conductivity": {"method": "Calculated by the harmonic theory of Allen and Feldman, in r²SCAN+rVV10 without spin, by our plane-wave PAW DFT code. That relaxed the cell's atoms again at its volume, to 0.003 eV/Å, and found its force constants by perturbation theory, at 500 eV and Γ. They were interpolated to 4×4×4 wavevectors, with the long-ranged forces of the Born charges. A mode's diffusivity sums its couplings to the others by the heat flux, and we gave that sum's delta function a Gaussian's standard deviation of 1.6 meV, which is four spacings of the lower half of the modes. The modes have Bose–Einstein statistics, and the structure is frozen at every temperature. Anharmonicity, the long free paths of sound waves, any electrons' heat and a film's interfaces are left out.", "known_error": "It usually reads low, and it failed its check on films. For about 55 bulk oxide glasses at room temperature, it gave a median 0.8 of the measured value, and 0.65 to 1.1 for eight in ten. About a quarter of those were measured as diffusivities, which we multiplied by our own heat capacities. For 19 oxide and nitride films the median was 0.8 too, but that range was 0.5 to 1.6, and it predicted the changes between one laboratory's films no better than assuming none. In–Zn and In–Ga–Zn oxides read 0.45 to 0.75, and no oxide of Hf or Zr could be checked. Other temperatures are nearly unchecked, and the cold values can be much lower still, as Si₃N₄'s was at 100 K.", "cautions": ["Some of these results are doubtful; see the notes after them."], "at_300_k_w_per_m_k": 1.19, "along_x_y_and_z_at_300_k_w_per_m_k": [1.24, 1.13, 1.19], "by_temperature_w_per_m_k": {"100 K": 0.477, "150 K": 0.737, "200 K": 0.934, "250 K": 1.08, "300 K": 1.19, "400 K": 1.33, "500 K": 1.41, "600 K": 1.46}, "notes_on_the_results": {"cautions": ["In this cell, halving or doubling the Gaussian changes the value at 100 K by 11%."]}}, "dielectric_response": {"method": "Perturbation theory in r²SCAN+rVV10 by our DFT code, on a shifted 2×2×2 mesh, with the ions' part from the harmonic modes at Γ. One soft mode can dominate that part in a cell.", "known_error": "These weren't themselves checked against measurements. In 356 oxide cells both constants were a median 2% above those of a method in VASP, whose static constant erred by about 25% against measured oxides. That one was 1.6 to 1.8 times too high for five of nine films with much La or Zr, and only 0.4 to 0.6 of the four highest measured constants, those of Nb₂O₅, SrTa₂O₆, LaLuO₃ and a bismuth borate.", "electronic_dielectric_constant": 3.06, "static_dielectric_constant": 7.72, "mean_born_charges_e": {"Al": 2.7, "B": 2.14, "N": -2.17, "O": -1.85, "Si": 3.09}}, "run_times": ["r²SCAN+rVV10 relaxation, perturbation theory with a field and Allen–Feldman sums in our DFT code (102 atoms): 343 s on 16 vCPUs (AMD EPYC)."]}